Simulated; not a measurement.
{"material": "amorphous As₃₈Ge₂₂Te₄₀", "family": "selector and phase-change alloys", "design": {"base": "As", "second": "Ge", "second_percent": 22, "third": "Te", "third_percent": 40, "fourth": null, "fourth_percent": 0}, "nominal_atomic_percent": {"As": 38.0, "Ge": 22.0, "Te": 40.0}, "method": "One cell of this glass, which learned potentials quenched from the melt and DFT then relaxed. One cell's values scatter about the glass's. The melts were cooled under a load, which was chosen to bring six trial glasses near their measured densities. So fast a quench leaves more disorder than a real glass has, and the composition may really crystallise or unmix. VASP then calculated the cells in r²SCAN+rVV10 at one k-point, without spin. A cell counts as relaxed if no force is over 0.15 eV/Å. A learned potential proposes how the ions follow a strain or a field, and directions in which it slides are pinned. That can leave one cell's modulus a fifth too high. The moduli are Voigt's averages, an upper bound. Neighbours are counted within 0.4 Å of the sum of their covalent radii but not across four-membered rings, and their means are over the atoms. The mean bond length averages each kind of bond's median. The formation energy is from the elements' crystals and molecules, whose runs had their own cutoff and k-meshes, with no correction. The electrons' responses are plain r²SCAN's. The spectrum is of independent electrons on a finer mesh, with the empty bands raised by HSE06's shift. Tauc's line is fitted where α is 100,000 to 400,000 per cm. The index is at 1550 nm, from that spectrum alone. The index leaves out the defects' absorption, below the Tauc gap or under 0.25 eV in r²SCAN. A nearly gapless cell's index can be a fifth from the others'.", "check_against_measurements": {"summary": "Against measurements on chalcogenide films and glasses, this method's mean error, and its root-mean-square error in a change, were: density 3% low and 4% (32 cases, and 1 with no value); Young's modulus 14% low and 20% (32 cases); index 7% high and 11% (18 cases); dielectric constant κ 4% high and 24% (8 cases, and 2 with no value); Tauc gap 22% low and 29% (27 cases). Over amorphous materials of all sorts, they were 1% high and 2% for 50 bond lengths, and 1% high and 13% for 53 coordination numbers. Between like materials the Tauc gap did no better than predicting no change. There were too few cases to judge dielectric constant κ. No formation energy or thermal conductivity was compared.", "properties": {"density": {"bar": "met", "least_change_taken_as_resolved": "10%"}, "Young's modulus": {"bar": "missed, with an error in a change of 20%, against a bar of 13% and 44% for predicting no change", "least_change_taken_as_resolved": "22%"}, "refractive index": {"bar": "missed, with an error in a change of 11%, against a bar of 3.5% and 22% for predicting no change", "least_change_taken_as_resolved": "13%"}, "mean bond length": {"bar": "missed, with an error in a change of 2.7% among films, against a bar of 2% and 22% for predicting no change", "least_change_taken_as_resolved": "4%"}, "mean coordination number": {"bar": "missed, with an error in a change of 13% (15% among films), against a bar of 10% and 69% for predicting no change", "least_change_taken_as_resolved": "17%"}}, "failed": {"Tauc gap, between like materials": "an error in a change of 29%, against a bar of 9% and 24% for predicting no change"}}, "atoms_in_the_cell": {"As": 38, "Ge": 22, "Te": 40}, "density_g_per_cm3": 5.059, "youngs_modulus_gpa": 20.025, "mean_coordination": 2.84, "mean_bond_length_angstrom": 2.577, "formation_energy_ev_per_atom": 0.08, "static_dielectric_constant": 17.737, "refractive_index": 3.89, "tauc_gap_ev": 0.794, "bulk_modulus_gpa": 18.27, "shear_modulus_gpa": 7.601, "electronic_dielectric_constant": 12.417, "hse06_gap_between_levels_at_gamma_ev": 0.857, "failures": [], "structure_from_the_learned_potential": {"cubic_cell_side_angstrom": 14.503, "positions_angstrom": {"As": [[10.641, 7.531, 0.092], [12.251, 12.88, 0.262], [12.583, 1.336, 10.022], [8.057, 3.124, 5.034], [0.767, 9.439, 4.126], [0.048, 12.641, 1.229], [11.859, 5.587, 1.096], [3.812, 8.731, 6.46], [4.665, 1.125, 3.885], [8.43, 14.376, 5.809], [13.067, 3.754, 12.613], [10.78, 11.375, 4.938], [6.918, 12.439, 11.484], [1.988, 10.329, 6.107], [6.936, 6.727, 1.771], [3.946, 1.346, 14.422], [10.385, 7.534, 3.859], [2.39, 10.478, 2.52], [0.453, 12.541, 10.774], [12.301, 5.021, 9.101], [10.673, 13.88, 4.855], [2.712, 14.315, 12.869], [3.919, 7.221, 4.524], [8.706, 7.048, 13.191], [11.615, 4.536, 5.202], [13.819, 3.493, 10.247], [7.738, 5.22, 14.49], [1.485, 7.114, 4.636], [11.463, 13.131, 10.485], [7.055, 5.386, 4.779], [10.451, 11.307, 7.366], [13.397, 6.196, 12.608], [0.742, 5.921, 2.561], [7.09, 9.015, 5.121], [9.945, 7.113, 7.686], [12.056, 6.9, 10.661], [10.433, 5.193, 3.111], [6.794, 9.288, 7.529]], "Ge": [[8.644, 7.131, 5.527], [0.771, 0.102, 14.386], [7.196, 2.081, 11.64], [5.562, 5.301, 13.354], [4.663, 7.548, 12.988], [14.055, 2.569, 7.284], [13.602, 1.504, 2.769], [2.251, 7.517, 13.329], [2.487, 6.745, 1.104], [8.516, 10.817, 4.221], [3.531, 10.666, 11.655], [6.946, 3.007, 7.242], [3.715, 3.574, 6.426], [9.064, 8.014, 1.89], [10.002, 5.835, 11.515], [10.376, 11.54, 11.966], [9.16, 9.396, 8.178], [14.077, 6.185, 7.85], [3.709, 8.438, 2.376], [2.994, 7.325, 8.479], [8.501, 12.763, 7.611], [0.353, 0.277, 9.761]], "Te": [[5.051, 11.906, 13.365], [4.041, 4.678, 0.895], [14.162, 13.626, 3.606], [1.326, 5.78, 11.666], [5.713, 8.869, 0.577], [5.684, 0.099, 10.531], [9.062, 14.059, 9.734], [6.526, 1.185, 14.08], [9.111, 9.532, 10.794], [3.697, 11.647, 4.465], [3.875, 14.094, 1.885], [1.872, 4.763, 7.922], [8.772, 10.572, 1.668], [1.905, 1.765, 11.272], [9.672, 14.295, 2.474], [13.073, 11.577, 9.131], [0.876, 2.403, 1.115], [1.393, 9.915, 12.973], [6.737, 2.391, 2.866], [8.697, 13.083, 13.33], [2.686, 11.895, 9.521], [7.044, 12.981, 4.118], [5.682, 5.408, 7.079], [5.091, 8.763, 10.772], [8.233, 5.982, 9.481], [5.264, 3.976, 11.179], [13.42, 7.605, 1.763], [11.265, 1.963, 1.765], [4.814, 1.528, 7.733], [12.862, 6.836, 5.656], [6.112, 11.761, 7.946], [13.101, 0.152, 12.978], [11.663, 1.274, 7.56], [13.96, 3.352, 4.654], [10.477, 3.421, 12.39], [12.223, 10.58, 13.517], [9.25, 3.375, 8.452], [0.517, 8.504, 8.526], [1.164, 0.433, 7.262], [2.84, 3.06, 4.018]]}}, "structure_relaxed_by_dft": {"cubic_cell_side_angstrom": 14.634, "positions_angstrom": {"As": [[10.504, 7.68, 0.016], [12.466, 13.33, 0.051], [12.948, 1.362, 9.939], [8.182, 3.485, 4.871], [0.832, 9.921, 3.953], [0.045, 12.807, 1.136], [11.949, 5.871, 1.001], [3.719, 9.077, 6.428], [4.756, 1.002, 4.031], [8.99, 14.41, 5.857], [13.192, 3.708, 12.695], [10.819, 10.97, 5.306], [6.701, 12.426, 11.735], [2.205, 10.871, 5.808], [6.892, 6.787, 1.798], [4.293, 1.566, 14.392], [10.326, 7.457, 3.903], [2.44, 10.718, 2.204], [0.617, 12.896, 10.943], [12.391, 5.067, 9.211], [11.16, 13.407, 5.122], [3.278, 0.015, 12.665], [3.778, 7.478, 4.532], [8.614, 6.929, 13.298], [11.821, 4.394, 5.019], [14.011, 3.605, 10.34], [7.662, 5.173, 0.109], [1.341, 7.57, 4.615], [11.392, 13.374, 11.054], [6.796, 5.536, 4.908], [10.551, 11.242, 7.739], [13.41, 6.166, 12.781], [0.532, 6.266, 2.615], [7.0, 9.095, 5.33], [9.883, 7.117, 7.749], [12.056, 6.891, 10.831], [10.553, 5.188, 2.991], [6.752, 9.429, 7.755]], "Ge": [[8.531, 7.17, 5.602], [1.238, 0.037, 14.495], [7.219, 1.978, 11.561], [5.456, 5.248, 13.636], [4.603, 7.501, 13.16], [14.379, 2.808, 7.221], [13.857, 1.435, 2.848], [2.163, 7.567, 13.505], [2.403, 6.863, 1.175], [8.492, 10.857, 4.553], [3.38, 10.51, 11.543], [7.161, 3.069, 7.068], [3.504, 2.673, 7.301], [9.026, 8.031, 1.942], [10.016, 5.746, 11.643], [10.232, 11.567, 12.227], [9.129, 9.389, 8.42], [14.068, 6.359, 7.924], [3.684, 8.619, 2.326], [2.333, 8.203, 8.445], [8.737, 12.89, 7.797], [0.678, 0.451, 9.772]], "Te": [[4.732, 11.803, 13.415], [3.73, 4.613, 0.903], [14.597, 13.691, 3.566], [1.19, 5.903, 11.765], [5.756, 8.903, 0.504], [5.491, 14.603, 10.813], [9.294, 14.394, 9.843], [6.869, 1.39, 14.155], [9.054, 9.486, 11.064], [3.931, 11.92, 4.014], [3.965, 14.449, 1.742], [1.875, 5.541, 7.756], [8.666, 10.591, 1.974], [2.179, 2.033, 11.257], [10.726, 13.498, 2.521], [13.114, 12.089, 9.546], [0.75, 2.369, 1.012], [1.252, 9.915, 12.985], [6.896, 2.188, 3.004], [8.481, 13.065, 13.562], [2.631, 11.694, 9.364], [7.295, 13.154, 4.385], [5.656, 5.246, 7.295], [5.004, 8.545, 10.854], [8.242, 5.859, 9.567], [5.431, 4.059, 11.344], [13.408, 7.958, 1.708], [11.257, 1.55, 2.39], [5.734, 0.972, 7.256], [12.863, 6.744, 5.647], [6.267, 11.946, 8.066], [13.774, 0.096, 12.799], [12.092, 1.416, 7.476], [14.309, 3.453, 4.542], [10.605, 3.349, 12.512], [12.167, 10.84, 13.868], [9.377, 3.485, 8.49], [14.328, 8.918, 8.22], [1.462, 0.641, 7.209], [3.166, 3.018, 4.595]]}}, "run_times": ["melt and quench on a learned NEP in LAMMPS, and an anneal on PET-MAD-S 1.6, 6 runs (100 atoms): 769 to 1,547 s each on 4 vCPUs (AMD EPYC, Intel Xeon).", "r²SCAN+rVV10 relaxation in VASP, 6 runs (100 atoms): 357 to 1,371 s each on 16 vCPUs (AMD EPYC, Intel Xeon).", "r²SCAN response to a field in VASP, 4 runs (100 atoms): 1,432 to 3,310 s each on 16 vCPUs (AMD EPYC, Intel Xeon).", "r²SCAN+rVV10 force constants in VASP, 4 runs (100 atoms): 631 to 1,689 s each on 16 vCPUs (AMD EPYC).", "r²SCAN+rVV10 elastic constants in VASP, 6 runs (100 atoms): 750 to 1,294 s each on 16 vCPUs (AMD EPYC, Intel Xeon).", "HSE06 levels in VASP, 4 runs (100 atoms): 209 to 345 s each on 16 vCPUs (AMD EPYC, Intel Xeon).", "r²SCAN optical spectrum in VASP, 4 runs (100 atoms): 377 to 693 s each on 16 vCPUs (AMD EPYC, Intel Xeon)."]}